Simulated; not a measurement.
{"fragment": "Al(C2H5)2(acac)", "formula": "AlC9H17O2", "abbreviations": {"acac": "acetylacetonate, C5H7O2"}, "face": "Al₃Sc(111)", "about": "Part of a network of reactions for the thermal atomic layer deposition of Al3Sc on itself. The slab was cut from the crystal at rev-vdW-DF2's lattice (a = 4.094 Å), and is 7.3 Å thick, with its lowest 50% of atoms held and Al and Sc outermost. In rev-vdW-DF2 it had the lowest surface energy of 9 endings of 5 low-index faces that aren't polar, each in its smallest cell, at chemical potentials midway between those of the film's equilibria with its two neighbouring solids. In rev-vdW-DF2's tests of this slab with Cl, CO and an adatom, a finer k-mesh than the energies' moved an energy of adsorption by up to 0.03 eV (2.3%), a wider cell (where the site was the same) by 0.04 eV (2.8%), and more held layers by 0.11 eV (7.6%), where the percentages are of those energies' mean size.", "method": "Plane-wave PAW DFT. rev-vdW-DF2 made the structures and vibrations, from starts that learned potentials proposed, and r²SCAN+rVV10, optB88-vdW and RPBE are single points on those structures. optB88-vdW is close kin to rev-vdW-DF2, so their agreement shows little, and RPBE has no dispersion, so it binds large fragments too weakly. A star marks what is adsorbed. Each fragment is alone in its cell on a clean face, where a film that grows is crowded and rough. Energies are electronic, with no zero-point energy unless they say so. The slab is Al84Sc28, with its lowest 56 atoms held, in a cell of 2.03 nm² by 27.5 Å, with a dipole correction. Its k-mesh is 2×2 shifted for structures and 2×2 shifted for energies, which are extrapolated from a Gaussian smearing of 0.2 eV. Each energy had a search for lower electronic states. rev-vdW-DF2's also tested for a magnet, and the other methods have spin only where it found one. Free molecules and solids were relaxed in rev-vdW-DF2 too, in cells and meshes of their own, and each method has one cutoff for them and the slab. Atoms count as bonded within 1.22 times the sum of their covalent radii plus 0.1 Å, and hollows of different stacking aren't told apart. Wavenumbers are with the slab held still, so by the reduced mass the stretch of a bond to one of its atoms is too low, by up to about half where that atom is much the lighter.", "search": "The learned potential PET-MAD relaxed 112 starts, which were made by docking it at random sites. It then tried 96 changes to the lowest. Another learned potential relaxed 144 more starts. DFT relaxed 4 of the proposed structures.", "known_errors": ["Against 9 binding energies of H, O and small molecules on Ru, Rh and Ir, derived from measurements, the mean absolute error was 0.33 eV (29% of the mean size) in rev-vdW-DF2, 0.49 (43%) in r²SCAN+rVV10, 0.33 (29%) in optB88-vdW and 0.29 (25%) in RPBE. In rev-vdW-DF2, all of them were too strong. RPBE's error is mostly that of NH₃ and two alkanes, which it binds too weakly or not at all. In rev-vdW-DF2, 7 differences between them of over 0.2 eV (0.61 on average) were 25% off, and 100% had the right sign. So rev-vdW-DF2 missed our pass mark (0.2 eV and 25%, with differences under 50% off and 85% right in sign). Trends between faces are barely tested. No measured case had a halogen, a precursor or a large ligand, or was on Mo or a compound.", "In all 26 whole reactions that were checked against tabulated enthalpies (of metal halides, carbonyls and RuO₄), all four methods put the way from the gaseous precursor to the film too far uphill, by a mean 1.6 to 1.9 eV a molecule (47% to 57% of the mean size). Their spread doesn't show this error, and how it's shared among the steps is unknown.", "A random 75 early fragments were searched again, about three times as hard and from another seed. In rev-vdW-DF2 that found a state over 0.1 eV lower (3% of a mean formation energy) in 6 of them, by at most 0.8 eV. The larger ones among them had had about 50 to 65 starts on PET-MAD, where later ones have 112."], "first_starts_that_became_something_else_on_PET-MAD": {"Al(C2H5)(acac)* + C2H5*": 3, "AlO(CH3CCC(CH3)O)(C2H5)2* + H*": 2, "Al(cyclo[C(CH3)(O)C(CH3)(O)CH])(C2H5)2*": 1}, "adsorption_energy_eV": {"reaction": "Al(C2H5)2(acac)(g) → Al(C2H5)2(acac)*", "rev-vdW-DF2": -1.48, "r²SCAN+rVV10": -1.57, "optB88-vdW": -1.55, "RPBE": 0.81, "range": "2.38 eV, 176% of their mean size (0.09 eV without RPBE)", "signs": "differ, but only by RPBE's"}, "formation_energy_eV": {"reaction": "Al(solid) + 9 CH4(g) + 2 H2O(g) → Al(C2H5)2(acac)* + 11.5 H2(g)", "rev-vdW-DF2": 4.76, "r²SCAN+rVV10": 5.57, "optB88-vdW": 4.29, "RPBE": 8.53, "range": "4.24 eV, 73% of their mean size (1.28 eV without RPBE)", "signs": "agree"}, "desorption": {"about": "Whole, by detailed balance with an ideal gas, assuming that every collision sticks with no barrier, on 15 sites a nm². It may react sooner. The adsorbate's atoms vibrate harmonically on a rigid slab, with imaginary modes and those under 50 cm⁻¹ raised to that, which understates the entropy of what is loosely bound.", "°C": [200, 300, 400], "rev-vdW-DF2_zero_point_change_on_adsorbing_eV": -0.05, "free_energy_of_adsorption_at_10_Pa_eV": {"rev-vdW-DF2": [0.06, 0.39, 0.72], "r²SCAN+rVV10": [-0.03, 0.3, 0.63], "optB88-vdW": [-0.01, 0.32, 0.65]}, "log10_rate_constant_per_s": {"rev-vdW-DF2": [4.4, 7.2, 9.1], "r²SCAN+rVV10": [3.5, 6.4, 8.4], "optB88-vdW": [3.7, 6.5, 8.5], "range": [0.9, 0.8, 0.7]}, "unbound_at_this_structure_or_too_weakly_bound_for_a_rate_in": ["RPBE"]}, "in_rev-vdW-DF2": {"bonded": "C to 1 Sc (×2); H to 1 Sc (×3); C to 1 Al and 1 Sc; O to 1 Al (×2); C to 1 Al", "bonds_to_the_slab_Å": {"C2–Sc(s)": [2.67], "H3–Sc(s)": [2.26], "H4–Sc(s)": [2.25], "C16–Sc(s)": [2.69], "H17–Sc(s)": [2.22], "C20–Al(s)": [2.45], "C20–Sc(s)": [2.64], "O21–Al(s)": [1.92], "C22–Al(s)": [2.41], "O29–Al(s)": [2.0]}, "own_bonds_Å": {"Al1–C2": 1.99, "C2–C5": 1.54, "Al1–C9": 1.97, "C9–C12": 1.54, "C16–C20": 1.51, "Al1–O21": 1.86, "C20–O21": 1.45, "C20–C22": 1.46, "C22–C24": 1.38, "C24–C25": 1.49, "Al1–O29": 1.88, "C24–O29": 1.4}, "bader_charge_e": -1.73, "bader_charges_e": {"Al1": 2.37, "C2": -0.71, "C5": 0.04, "C9": -0.65, "C12": 0.04, "C16": -0.03, "C20": 0.02, "O21": -1.42, "C22": -0.19, "C24": 0.37, "C25": -0.01, "O29": -1.42}, "work_function_eV": {"clean": 4.43, "with_it": 3.92}, "d_band_centre_of_the_bonded_atoms_when_clean_eV": 1.96, "largest_move_of_a_slab_atom_Å": 0.2, "wavenumbers_cm-1": "34 46 54 64 75 103 113 122 131 145 174 181 191 196 215 223 242 248 259 280 294 348 352 366 380 466 490 526 549 557 607 630 678 683 777 809 843 886 904 909 926 936 974 978 989 999 1021 1040 1124 1156 1185 1196 1218 1250 1272 1352 1359 1360 1361 1364 1371 1399 1438 1446 1449 1455 1460 1465 1501 1521 2685 2692 2694 2755 2903 2922 2923 2936 2939 2941 2974 2981 2988 2999 3025 3035 3066", "poses_and_their_eV_above_it_on_the_structures_mesh": [["C to 1 Sc (×2); H to 1 Sc (×3); C to 1 Al and 1 Sc; O to 1 Al (×2); C to 1 Al", 0.0], ["Al to 1 Al and 1 Sc; O to 1 Al and 1 Sc (×2); C to 1 Al", 0.0], ["H to 1 Sc (×2); C to 1 Sc; C to 1 Al and 1 Sc; O to 1 Al (×2); C to 1 Al", 0.01], ["C to 1 Sc (×2); H to 1 Sc (×3); C to 1 Al; C to 1 Al and 1 Sc; O to 1 Al", 0.08]], "structure_Å": "Al1 0.00 0.00 2.97; C2 1.90 -0.39 2.52; H3 1.95 -1.35 1.96; H4 2.30 0.44 1.89; C5 2.87 -0.52 3.71; H6 3.90 -0.69 3.37; H7 2.59 -1.36 4.36; H8 2.86 0.39 4.33; C9 -0.56 0.20 4.85; H10 -1.58 0.62 4.91; H11 0.10 0.96 5.32; C12 -0.49 -1.10 5.67; H13 -1.15 -1.88 5.26; H14 -0.78 -0.95 6.72; H15 0.53 -1.52 5.68; C16 -2.46 2.82 2.56; H17 -2.14 3.76 2.05; H18 -1.94 2.88 3.53; H19 -3.55 2.88 2.74; C20 -2.08 1.54 1.86; O21 -0.64 1.36 1.88; C22 -2.83 0.36 2.26; H23 -3.87 0.53 2.55; C24 -2.41 -0.96 2.26; C25 -3.26 -2.09 2.73; H26 -3.22 -2.99 2.05; H27 -2.86 -2.49 3.68; H28 -4.30 -1.79 2.87; O29 -1.06 -1.26 2.07; Sc(s) 2.02 -0.50 -0.14; Sc(s) -2.46 3.27 -0.09; Al(s) -3.13 0.54 -0.12; Al(s) -0.10 1.52 0.05; Al(s) -0.71 -1.58 0.12"}, "run_times": ["a search for a fragment's poses with the learned potential PET-MAD (141 atoms): 1,293 s on 16 vCPUs (AMD EPYC).", "relaxations with a learned potential, and not DFT (141 atoms): 42 s on one shared H100.", "rev-vdW-DF2 relaxation of a slab, 5 runs (112 to 141 atoms): 53 to 1,427 s each on 16 vCPUs (AMD EPYC, Intel Xeon).", "rev-vdW-DF2 single point on a slab, with a search for lower electronic states, 4 runs (112 to 141 atoms): 47 to 405 s each on 16 vCPUs (AMD EPYC, Intel Xeon).", "r²SCAN+rVV10 single point on a slab, with a search for lower electronic states, 2 runs (112 to 141 atoms): 141 to 153 s each on 16 vCPUs (AMD EPYC).", "optB88-vdW single point on a slab, with a search for lower electronic states, 2 runs (112 to 141 atoms): 37 to 44 s each on 16 vCPUs (AMD EPYC).", "RPBE single point on a slab, with a search for lower electronic states, 2 runs (112 to 141 atoms): 37 to 185 s each on 16 vCPUs (AMD EPYC, Intel Xeon).", "rev-vdW-DF2 force constants of an adsorbate by finite differences in the DFT code, 5 runs (141 atoms): 854 to 2,567 s each on 16 vCPUs (AMD EPYC, Intel Xeon)."]}